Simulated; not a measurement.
{"formula": "Sc2C", "space_group": "R-3m", "property": "electric field gradients and quadrupole couplings", "method": {"name": "r²SCAN", "program": "dft", "known_error": "In our tests on 74 crystals, none a known magnet or with a U, 83 quadrupole couplings lay typically 10% from the measured ones, but small ones can be far off, and in four salts with nearly degenerate d orbitals Fe's Mössbauer splittings were mostly 1.6 to 3 times too large."}, "notes": ["The gradients are for atoms at rest. Vzz is the tensor's principal value of largest size. A coupling is the size of eQVzz/h, for the isotope's tabulated quadrupole moment Q (Stone, IAEA, INDC(NDS)-0833, 2021).", "The gradients are those of the magnetic state, whose order, uneven filling of the orbitals or slight distortion can give a site a gradient or an asymmetry that the structure's symmetry forbids. Where it makes a site's atoms differ, the largest is given. An NQR line leaves out the hyperfine field of that order, which would split it."], "caution": "Some of these results are doubtful; see the notes after them.", "structure": {"cell": {"a": 3.333, "c": 16.594}, "sites": [["Sc", "6c", 0, 0, 0.2593], ["C", "3a", 0, 0, 0]], "relaxed_in": "r²SCAN", "starting_structure": "a calculated one from the Open Quantum Materials Database"}, "values": {"sites": {"Sc": {"Vzz_1e21_V_per_m2": -0.06, "asymmetry": 0.0, "Vzz_axis": "along c", "isotope": "45Sc", "quadrupole_coupling_size_MHz": 0.324, "highest_NQR_line_MHz": 0.069}, "C": {"Vzz_1e21_V_per_m2": 0.78, "asymmetry": 0.0}}}, "ground_state": {"method": "r²SCAN", "program": "dft", "energy_above_hull_meV_per_atom": 0, "magnetic_order": "ferromagnetic", "kind_of_order_is_decided_in_this_method": false}, "notes_on_the_results": {"notes": ["At C, a coarser mesh of k-points may change the gradient by up to a quarter, or by 0.04 × 10²¹ V/m² where it is small.", "The remaining notes are on the crystal's structure and ground state.", "Learned potentials relaxed some other structures of this formula and put them higher, and DFT didn't calculate them, so one may still be lower.", "The magnetic order is undecided, since the lowest states are too close to rank with confidence. DFT often gives a metal weak moments that the real one lacks, so this one's may not be real."]}, "run_times": {"this_property": ["r²SCAN single point with electric field gradients, 2 runs (3 atoms, spin-polarised): 25 s (8,000 k-points) and 47 s (19,652 k-points) on 16 vCPUs (AMD EPYC)."]}}